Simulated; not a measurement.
{"formula": "La3Mo14O30", "space_group": "P1", "property": "relaxed structure and formation energy", "method": {"name": "r²SCAN+U (U = 2.7 eV on Mo)", "program": "our DFT code", "known_error": "On oxides and halides with a U in our tests, it missed measured formation enthalpies by 0.03 eV per atom and volumes by 1% on average. Its competing phases and elements may have used any of our builds. Put on one zero, their energies agreed within 0.13 meV per atom in nine of ten, but about one magnetic run in fifty ended in another state."}, "notes": ["A learned potential took the relaxation's first steps, and DFT finished it. No distortion of lower symmetry was looked for, except any that an order of spins or orbitals brings, so the crystal may be unstable against one.", "The hull is built from a list of measured and predicted phases of these elements, in the same method. Most of those were relaxed by a learned potential and then loosely by DFT, which in a few left the potential's cell as it was.", "The energies of the metals with a U, and of O₂, F₂ and Cl₂, each have a shift that is fitted to measured formation enthalpies.", "A label such as La1 counts that element's sites, in the structure's order.", "The formation energy is relative to double hcp La, Mo's fitted energy and O₂'s fitted energy.", "Our list of phases has no other structure of this formula, so none was compared.", "In r²SCAN+U, our DFT code puts Mo₂O₃, of which our lists have no measured sample, 0.2 eV per Mo below a mixture of Mo and MoO₂, with the metal at its fitted energy. VASP, whose U acts on other orbitals, puts it 0.1 eV above. So the energy of a reaction in which trivalent Mo changes its valence is unsure by a few tenths of an eV per Mo, which can bear on the energy above the hull.", "Its gap is called direct or indirect in the zone of the magnetic cell, which is twice as large as the crystal's primitive cell and folds its bands.", "The gap in r²SCAN+U may be too narrow, but a U on Mo or W can also open a gap in a crystal that is really a metal.", "r²SCAN+U can choose the wrong magnetic order, or give one to a crystal that really has none.", "With a U, an order of the d orbitals can distort a crystal far more than it really does."], "caution": "Some of these results are doubtful; see the notes after them.", "structure": {"cell": {"a": 7.086, "b": 7.844, "c": 10.94, "alpha": 94.56, "beta": 101.51, "gamma": 99.59}, "sites": [["La", "1a", 0, 0, 0], ["La", "1a", 0.0049, 0.593, 0.6667], ["La", "1a", 0.0451, 0.3553, 0.2893], ["Mo", "1a", 0.185, 0.8562, 0.2792], ["Mo", "1a", 0.186, 0.4061, 0.9285], ["Mo", "1a", 0.2015, 0.9685, 0.5725], ["Mo", "1a", 0.5086, 0.6636, 0.5099], ["Mo", "1a", 0.5132, 0.1084, 0.8765], ["Mo", "1a", 0.5134, 0.3868, 0.7006], ["Mo", "1a", 0.5127, 0.8154, 0.0623], ["Mo", "1a", 0.5217, 0.7412, 0.7943], ["Mo", "1a", 0.5233, 0.189, 0.1537], ["Mo", "1a", 0.5277, 0.5475, 0.2472], ["Mo", "1a", 0.5297, 0.2652, 0.44], ["Mo", "1a", 0.8409, 0.9634, 0.3688], ["Mo", "1a", 0.8493, 0.5197, 0.016], ["Mo", "1a", 0.8528, 0.0664, 0.6574], ["O", "1a", 0.0062, 0.1389, 0.515], ["O", "1a", 0.015, 0.5786, 0.8861], ["O", "1a", 0.0174, 0.0452, 0.2382], ["O", "1a", 0.0174, 0.6961, 0.1434], ["O", "1a", 0.0214, 0.891, 0.6994], ["O", "1a", 0.0242, 0.7956, 0.4188], ["O", "1a", 0.0272, 0.3269, 0.0593], ["O", "1a", 0.0278, 0.2358, 0.8071], ["O", "1a", 0.3203, 0.5064, 0.7916], ["O", "1a", 0.3213, 0.6562, 0.3316], ["O", "1a", 0.3234, 0.9498, 0.1404], ["O", "1a", 0.3336, 0.2024, 0.9783], ["O", "1a", 0.3368, 0.7597, 0.6294], ["O", "1a", 0.3507, 0.0405, 0.4299], ["O", "1a", 0.3519, 0.4097, 0.5155], ["O", "1a", 0.3563, 0.8586, 0.8862], ["O", "1a", 0.365, 0.3046, 0.2682], ["O", "1a", 0.3667, 0.5574, 0.0594], ["O", "1a", 0.3731, 0.14, 0.7135], ["O", "1a", 0.6618, 0.3595, 0.8834], ["O", "1a", 0.6618, 0.8003, 0.2412], ["O", "1a", 0.6773, 0.0576, 0.043], ["O", "1a", 0.681, 0.5117, 0.4283], ["O", "1a", 0.6823, 0.631, 0.6861], ["O", "1a", 0.695, 0.9051, 0.5137], ["O", "1a", 0.7061, 0.1717, 0.3287], ["O", "1a", 0.707, 0.9833, 0.8011], ["O", "1a", 0.7093, 0.7239, 0.9571], ["O", "1a", 0.7157, 0.2739, 0.6146], ["O", "1a", 0.7244, 0.428, 0.1596]], "relaxed_in": "r²SCAN+U (U = 2.7 eV on Mo)", "before_relaxation": {"source": "a calculated one from the Open Quantum Materials Database", "space_group": "P-1", "cell": {"a": 7.078, "b": 7.541, "c": 10.155, "alpha": 95.27, "beta": 99.86, "gamma": 97.92}, "sites": [["La", "1a", 0, 0, 0], ["La", "2i", 0.0012, 0.3946, 0.326], ["Mo", "2i", 0.1471, 0.8963, 0.3326], ["Mo", "2i", 0.1532, 0.4566, 0.9635], ["Mo", "2i", 0.1575, 0.0098, 0.5898], ["Mo", "2i", 0.4901, 0.4223, 0.7086], ["Mo", "2i", 0.4965, 0.2007, 0.1679], ["Mo", "2i", 0.4982, 0.8716, 0.0828], ["Mo", "2i", 0.4989, 0.331, 0.4581], ["O", "2i", 0.0007, 0.6579, 0.9129], ["O", "2i", 0.0025, 0.2181, 0.5277], ["O", "2i", 0.0092, 0.2947, 0.8127], ["O", "2i", 0.0091, 0.9228, 0.7364], ["O", "2i", 0.2845, 0.4536, 0.5391], ["O", "2i", 0.2967, 0.9073, 0.9193], ["O", "2i", 0.302, 0.9816, 0.1821], ["O", "2i", 0.3098, 0.2531, 0.0074], ["O", "2i", 0.3128, 0.7004, 0.369], ["O", "2i", 0.319, 0.5539, 0.8196], ["O", "2i", 0.3197, 0.3405, 0.2765], ["O", "2i", 0.3305, 0.8117, 0.6513], ["O", "2i", 0.3338, 0.0847, 0.4583], ["O", "2i", 0.3479, 0.6172, 0.0997], ["O", "2i", 0.349, 0.1862, 0.7332]]}}, "values": {"formation_energy_eV_per_atom": -2.251, "energy_above_hull_meV_per_atom": 76, "band_gap_eV": 0.99, "gap_is_direct": true, "least_direct_gap_eV": 0.99, "density_g_per_cm3": 6.38, "volume_Å3_per_atom": 12.41, "magnetic_order": "antiferromagnetic", "kind_of_order_is_decided_in_this_method": true, "net_moment_μB_per_formula_unit": 0.0, "dimensions_of_bonding": 3, "is_polar": true, "nearest_neighbours_Å": {"Mo–O": 1.85, "La–O": 2.32}, "neighbours": {"La1": "12 O (9 at 2.53 to 2.96 and 3 at 3.34 to 3.46 Å) and 2 Mo at 3.43 and 3.45 Å [1 more O at 3.85 Å]", "La2": "10 O at 2.32 to 3.38 Å [1 more O at 3.64 Å]", "La3": "8 O at 2.42 to 3.14 Å [1 more O at 3.23 Å]", "Mo1, Mo5, Mo8, Mo11, Mo12, Mo13 and Mo14": "6 O at 1.91 to 2.15 Å [MoO₆ octahedron, uneven bonds, angles 78 to 106°]", "Mo2": "6 O at 1.85 to 2.10 Å [MoO₆ octahedron, uneven bonds, angles 83 to 103°]", "Mo3, Mo4, Mo6, Mo7, Mo9 and Mo10": "6 O at 2.01 to 2.16 Å [MoO₆ octahedron, angles 80 to 101°]", "O1, O6 and O23": "3 Mo at 2.03 to 2.13 Å and 1 La at 3.06 to 3.26 Å", "O2 and O5": "2 Mo at 1.98 to 2.12 Å and 2 La (1 at 2.32 to 2.40 and 1 at 3.37 to 3.46 Å)", "O3 and O7": "2 Mo at 2.06 to 2.15 Å (90 to 91° apart) and 2 La at 2.42 to 2.58 Å", "O4 and O8": "2 Mo at 1.85 to 2.07 Å (174 to 175° apart) and 1 La at 2.93 to 2.96 Å", "O9, O10, O11, O12, O13, O22, O26, O27 and O28": "3 Mo at 2.03 to 2.15 Å and 1 La at 2.53 to 2.75 Å", "O14, O18, O20 and O25": "3 Mo at 1.89 to 2.16 Å", "O15, O29 and O30": "3 Mo at 2.07 to 2.16 Å and 1 La at 2.60 to 2.90 Å", "O16": "3 Mo (1 at 1.98, 1 at 2.10 and 1 at 2.11 Å) and 2 La at 3.34 and 3.38 Å", "O17 and O24": "3 Mo at 2.04 to 2.13 Å and 1 La at 2.40 to 2.42 Å", "O19 and O21": "3 Mo at 1.91 to 2.06 Å"}, "shortest_distances_of_other_pairs_Å": {"Mo–Mo": 2.87, "La–Mo": 3.37, "La–La": 3.97}, "lowest_mixture_of_other_formulas": [{"formula": "MoO2", "space_group": "P4_2/mnm", "share_of_atoms": 0.575, "formation_energy_eV_per_atom": -2.052, "structure_is_from": "the Materials Project"}, {"formula": "LaMoO3", "space_group": "Pnma", "share_of_atoms": 0.319, "formation_energy_eV_per_atom": -2.956, "structure_is_by_analogy": true}, {"formula": "Mo2O3", "space_group": "R-3c", "share_of_atoms": 0.106, "formation_energy_eV_per_atom": -1.926, "structure_is_by_analogy": true}], "energy_above_that_mixture_meV_per_atom": 76}, "notes_on_the_results": {"notes": ["The crystal's relaxation began in space group P-1 with 47 atoms in the primitive cell, and didn't keep that symmetry.", "Through its 12 O, La1 shares faces with 1 La and 4 Mo, edges with 1 La and 6 Mo, and corners with 1 La and 6 Mo. Through its 10 O, La2 shares faces with 1 La and 3 Mo, edges with 4 Mo, and corners with 1 La and 10 Mo. Through its 8 O, La3 shares a face with 1 Mo, edges with 1 La and 5 Mo, and corners with 9 Mo. Through its 6 O, each Mo shares faces with 0 to 2 La, edges with 0 to 2 La and 1 to 4 Mo, and corners with 1 to 3 La and 4 to 7 Mo (Mo–O–Mo 117 to 175°).", "Occupations of the d shells' natural orbitals, out of 1 for each spin, with U = 2.7 eV on Mo: Mo1, majority 0.97, 0.93, 0.42, 0.36, 0.34 and minority 0.32, 0.31, 0.18, 0.15, 0.14; Mo14, majority 0.97, 0.95, 0.40, 0.37, 0.33 and minority 0.33, 0.30, 0.19, 0.15, 0.13; Mo2, majority 0.97, 0.44, 0.40, 0.37, 0.34 and minority 0.37, 0.35, 0.30, 0.27, 0.17; Mo13, majority 0.96, 0.90, 0.42, 0.37, 0.33 and minority 0.33, 0.30, 0.21, 0.16, 0.14. Other sites are left out.", "The electrons with a U may settle in several states, and this is the lowest that a search found in this cell. The orbitals with a U have less symmetry than the starting structure, and the atoms were free to follow.", "A U works against bonds between atoms of Mo or W, and favours moments in their place. In our tests the U stretched the Mo–Mo pairs of four halides 0.6 to 0.7 Å beyond their measured lengths, which r²SCAN alone missed by 0.2 to 0.3. It stretched two other crystals' by 0.2, and left several as they were. In this crystal, atoms of Mo or W have moments, and their polyhedra share edges or faces. Not all such neighbours really bond. But if these do, their moments, their couplings and the gap may be false, and a form with shorter bonds may be more stable. An oxide may also seem much more stable than it is: of 36 with such moments, the U lowered the energy above the hull in 28, and by over 100 meV per atom in 11."]}, "run_times": {"relaxation_and_ground_state": ["The learned potential PET-MAD, first guess at the structure, which DFT may not use (47 atoms): 20 s on 4 vCPUs (AMD EPYC).", "Our DFT code, r²SCAN+U single point, with its SCF unconverged, 4 runs (47 atoms, spin-polarised): from 10 min (12 k-points, light settings) to 24 min (18 k-points) on 4 vCPUs, summing to 69 min.", "Our DFT code, r²SCAN+U single point, 8 runs (spin-polarised): from 55 s (47 atoms, 12 k-points, light settings) to 14 min (47 atoms, 18 k-points) on 16 vCPUs, summing to 44 min.", "Our DFT code, r²SCAN+U single point, 4 runs (47 atoms, spin-polarised): from 5.5 min (12 k-points, light settings) to 18 min (18 k-points) on 4 vCPUs (Intel Xeon), summing to 37 min.", "Our DFT code, r²SCAN+U single point, 5 runs (47 atoms, spin-polarised, light settings): from 24 s (12 k-points) to 2.4 min (36 k-points) on one H100 GPU, summing to 8.0 min.", "Our DFT code, r²SCAN+U single point, 2 runs (47 atoms, 40 k-points, spin-polarised, light settings): 5.7 to 14 min each on 32 vCPUs.", "Our DFT code, r²SCAN+U search for the lowest filling of the orbitals, 2 runs (spin-polarised, light settings): 13 min (94 atoms, 4 k-points) and 22 min (47 atoms, 6 k-points) on 4 vCPUs (AMD EPYC).", "Our DFT code, r²SCAN+U search for the lowest filling of the orbitals, 3 runs (47 atoms, 6 k-points, spin-polarised, light settings): 2.9 to 4.1 min each on 16 vCPUs, summing to 11 min.", "Our DFT code, r²SCAN+U search for the lowest filling of the orbitals (47 atoms, 6 k-points, spin-polarised, light settings): 1.8 min on one H100 GPU.", "Our DFT code, r²SCAN+U single point, 38 runs: from 13 s (47 atoms, 12 k-points, light settings) to 6.1 min (47 atoms, 72 k-points, spin-polarised) on 16 vCPUs, summing to 56 min.", "Our DFT code, r²SCAN+U single point, 34 runs (spin-polarised): from 61 s (47 atoms, 12 k-points, light settings) to 12 min (47 atoms, 36 k-points, light settings) on 4 vCPUs, summing to 2.0 h.", "Our DFT code, r²SCAN+U single point, 12 runs (spin-polarised): from 4 s (47 atoms, 18 k-points, light settings) to 15 s (47 atoms, 36 k-points, light settings) on one H100 GPU, summing to 92 s.", "Our DFT code, r²SCAN+U relaxation, 5 runs (47 atoms, spin-polarised): from 22 s (36 k-points, 12 steps) to 39 s (40 k-points, 25 steps) on one H100 GPU, summing to 2.7 min.", "Our DFT code, r²SCAN+U relaxation, 12 runs (spin-polarised): from 74 s (47 atoms, 40 k-points, 2 steps) to 38 min (47 atoms, 72 k-points, 15 steps) on 16 vCPUs, summing to 2.5 h.", "Our DFT code, r²SCAN+U relaxation (94 atoms, 40 k-points, spin-polarised, 17 steps): 56 min on 32 vCPUs (Intel Xeon).", "Our DFT code, r²SCAN+U relaxation, with its SCF unconverged (94 atoms, 16 k-points, spin-polarised): 24 min on 16 vCPUs (AMD EPYC).", "Our DFT code, r²SCAN+U relaxation (94 atoms, 16 k-points, spin-polarised, 13 steps): 22 min on one H100 GPU.", "Our DFT code, r²SCAN+U single point, 13 runs (47 atoms, 18 k-points, spin-polarised): 1.8 to 5.0 min each on 4 vCPUs, summing to 35 min.", "Our DFT code, r²SCAN+U relaxation (47 atoms, 72 k-points, spin-polarised, 21 steps): 39 s on one H100 GPU.", "Our DFT code, r²SCAN+U relaxation (47 atoms, 72 k-points, spin-polarised, 30 steps): 31 min on 16 vCPUs (AMD EPYC).", "Our DFT code, r²SCAN+U single point with band energies (94 atoms, 16 k-points, bands at 106 k-points, spin-polarised): 10 min on 16 vCPUs (AMD EPYC).", "Our DFT code, r²SCAN+U single point with band energies (94 atoms, 16 k-points, bands at 24 k-points, spin-polarised): 9 s on one H100 GPU.", "Together these used 147 vCPU-hours and 37 min of an H100."]}}